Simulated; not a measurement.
{"formula": "AgPdO(PO4)", "space_group": "P-1", "property": "Bader charges", "method": {"name": "r²SCAN, with Bader's analysis of the density", "program": "our DFT code", "known_error": "In our tests on over 100 crystals, our DFT code's and VASP's mean charges of an element differed by 0.01 e in the median, and by about 0.3 e at most, in perchlorates, where our DFT code's match a calculation with all the electrons."}, "notes": ["Sites are numbered by element in the order of the structure's list, and are given only where an element's atoms differ by 0.05 e or more.", "A Bader charge is not an oxidation state: in a salt it's usually smaller, and in an alloy it also counts how the atoms share the space.", "Our own script averages the atoms' charges, and gives any maximum of the density on a bond between two like atoms of a non-metal or metalloid to those atoms.", "The remaining notes are on the crystal's structure and ground state.", "r²SCAN can choose the wrong magnetic order, or give one to a crystal that really has none."], "caution": "The crystal's structure or ground state is in some doubt; see the notes after the results.", "structure": {"cell": {"a": 5.337, "b": 5.7, "c": 7.068, "alpha": 105.01, "beta": 105.74, "gamma": 103.17}, "sites": [["Ag", "2i", 0.3351, 0.6615, 0.2672], ["Pd", "1a", 0, 0, 0], ["Pd", "1b", 0, 0, 0.5], ["P", "2i", 0.3239, 0.6989, 0.7619], ["O", "2i", 0.1035, 0.6916, 0.871], ["O", "2i", 0.1202, 0.9361, 0.2655], ["O", "2i", 0.2633, 0.4266, 0.6145], ["O", "2i", 0.3219, 0.8918, 0.6453], ["O", "2i", 0.3878, 0.2295, 0.0675]], "relaxed_in": "r²SCAN", "starting_structure": "a calculated one from the Alexandria database"}, "values": {"mean_charges_e": {"Ag": 0.87, "Pd": 1.54, "P": 3.84, "O": -1.25}, "charges_of_unlike_sites_e": {"Pd1": 1.59, "Pd2": 1.49, "O1": -1.32, "O2": -0.78, "O3": -1.42, "O4": -1.39, "O5": -1.35}, "mean_basin_volumes_Å3": {"Ag": 17.1, "Pd": 11.5, "P": 2.9, "O": 12.6}}, "ground_state": {"method": "r²SCAN", "program": "our DFT code", "energy_above_hull_meV_per_atom": 44, "magnetic_order": "antiferromagnetic"}, "notes_on_the_results": {"notes": ["The remaining notes are on the crystal's structure and ground state.", "The crystal's relaxation began in space group C2/c with 16 atoms in the primitive cell, and didn't keep that symmetry.", "Without a U, the gap in r²SCAN of a compound with moments on an open d shell can be several times too narrow."]}, "run_times": {"this_property": ["Our DFT code, r²SCAN single point with Bader charges (32 atoms, 384 k-points, spin-polarised): 5.8 min on 16 vCPUs (AMD EPYC)."]}}